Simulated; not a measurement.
{"formula": "FeCuSb4", "space_group": "P2/m", "property": "altermagnetism and spin splitting", "method": {"name": "r²SCAN", "program": "dft", "known_error": "Its classing of a given order agreed with a second analysis for all 137 antiferromagnets in our tests, so it is as sure as the calculated order and structure."}, "notes": ["The values leave out spin–orbit coupling.", "The remaining notes are on the crystal's structure and ground state.", "r²SCAN puts the magnetic metals Cr, Fe and Co too low in energy beside many of their compounds, so one that has been made can seem unstable, most of all where that element is among its competing phases.", "r²SCAN can give a metal moments that are too large, or that the real one lacks, and can choose the wrong order."], "caution": "The crystal's structure or ground state is in some doubt; see the notes after the results.", "values": {"is_altermagnet": false, "largest_spin_moment_within_a_sphere_μB": 1.96}, "structure": {"cell": {"a": 5.45, "b": 3.775, "c": 6.485, "beta": 89.76}, "sites": [["Fe", "1a", 0, 0, 0], ["Cu", "1h", 0.5, 0.5, 0.5], ["Sb", "2m", 0.1982, 0, 0.6462], ["Sb", "2n", 0.2867, 0.5, 0.1352]], "relaxed_in": "r²SCAN", "starting_structure": "a calculated one from the Open Quantum Materials Database"}, "ground_state": {"method": "r²SCAN", "program": "dft", "energy_above_hull_meV_per_atom": 91, "magnetic_order": "antiferromagnetic", "kind_of_order_is_decided_in_this_method": false}, "notes_on_the_results": {"notes": ["In the calculated order, spins are parallel out to 5.45 Å, and opposed in half of the Fe–Fe pairs at 6.48 Å and in none at 6.63 Å. The real crystal's pattern can be another.", "It isn't an altermagnet, since a translation takes one spin's atoms to the other's, which makes the two spins' bands the same at every k-point. None of the orders that were searched is one.", "The remaining notes are on the crystal's structure and ground state.", "The magnetic order is undecided, since the lowest states are too close to rank with confidence.", "In its magnetic order, a distortion shifts atoms by up to 0.01 Å, which is averaged out in the structure that is given."]}}